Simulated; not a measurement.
{"formula": "Ba2NpO4", "space_group": "I4/mmm", "property": "magnetic ground state among collinear orders", "method": {"name": "r²SCAN", "program": "dft", "known_error": "On compounds of Ce, Yb and the actinides in our tests, it told rightly whether a magnet has a net moment or is an antiferromagnet in 29 of 41, and gave moments to 30 of 43 that have no magnetic order."}, "notes": ["The moments are spins alone, and a site's is that within a sphere whose radius is about 0.4 of its atom's shortest bond.", "The values with spin–orbit coupling rest on a further run, with no atom moved and the spins started along c. All the others leave it out. A small change in an actinide's spin doesn't show that the coupling matters little.", "A partly filled 5f shell has several states in r²SCAN, and a calculation can end in one that is up to 0.1 eV per atom above the lowest, with another gap and another ranking of the magnetic orders.", "The moments on neptunium are the spins alone, without the orbital moment, which opposes the spin and is usually as large or larger. The real moments on neptunium, and their order, may be quite different, or they may vanish.", "r²SCAN puts the filled 5f levels of neptunium too high and the empty ones too low, so the real gap may be much wider than r²SCAN's, as it was by 1.5 to 2 eV in our tests of three dioxides."], "caution": "Some of these results are doubtful; see the notes after them.", "structure": {"cell": {"a": 4.435, "c": 13.49}, "sites": [["Ba", "4e", 0, 0, 0.3522], ["Np", "2a", 0, 0, 0], ["O", "4c", 0, 0.5, 0], ["O", "4e", 0, 0, 0.1659]], "relaxed_in": "r²SCAN", "starting_structure": "a calculated one from the Alexandria database"}, "values": {"magnetic_order": "ferromagnetic", "kind_of_order_is_decided_in_this_method": false, "net_moment_μB_per_formula_unit": 3.0, "magnetisation_T": 0.26, "site_moments_μB": {"Np": 2.57}, "with_spin_orbit": {"sizes_of_spin_moments_μB": {"Np": 2.43}, "net_spin_moment_μB_per_formula_unit": 2.86}, "without_it_on_the_same_k_points": {"sizes_of_spin_moments_μB": {"Np": 2.57}, "net_spin_moment_μB_per_formula_unit": 3.0}, "list_of_orders_from_another_structure_or_filling": [{"order": "spins opposed in half of the Np–Np pairs at 4.43 Å and half at 7.39 Å", "energy_meV_per_magnetic_atom": -348}, {"order": "spins opposed in all of the Np–Np pairs at 4.43 Å and half at 7.39 Å", "energy_meV_per_magnetic_atom": -305}, {"order": "parallel spins", "energy_meV_per_magnetic_atom": 0}, {"order": "spins opposed in none of the Np–Np pairs at 4.43 Å and all at 7.39 Å", "energy_meV_per_magnetic_atom": 0.6}]}, "ground_state": {"method": "r²SCAN", "program": "dft", "energy_above_hull_meV_per_atom": 15}, "notes_on_the_results": {"notes": ["By their coarse meshes of k-points, the list's energies can be several meV off.", "The magnetic order is undecided, since an order that lay near or below parallel spins in rougher runs has no final run on this structure. The values are for the lowest that has one. The pairs that O bridges at over 140° are Np–O–Np at 4.44 Å (180°).", "This is the lowest state found from nine collinear starts. The list's distances and energies, per Np, are from rougher runs with fewer k-points, on the structure to which parallel spins first relaxed. With the two compared states relaxed and with the full k-points, the best other state lies 201 meV per Np higher. The list leaves out the state without moments, which lies at +1132. In the list, the states at 0 and +0.6 are metals.", "Parallel spins gain 559 meV per Np on leaving the crystal's symmetry, under which the electrons share a degenerate level's orbitals equally. That comes from filling some of those orbitals rather than others, together with the distortion, and mostly from the filling if the atoms hardly move.", "Spin–orbit coupling, which the search of orders leaves out, splits an f shell's levels by itself, so the real crystal may gain nothing by distorting.", "A distortion to a lower symmetry shifts atoms by up to 0.02 Å, which is averaged out in the structure that is given.", "Another order, which lay 0.6 meV per Np above parallel spins in the rougher runs, has no final run on this state's structure. So their lead may be smaller.", "The list is from before parallel spins gained 559 meV per Np, so its differences hold much of that gain, and aren't couplings of the spins."]}}